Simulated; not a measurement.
{"fragment": "SiN(C(CH3)(NCH3))(CH3)", "formula": "SiC4H9N2", "face": "CsCl-type RuSi(110)", "about": "Part of a network of reactions for the thermal atomic layer deposition of RuSi on itself. The slab was cut from the crystal at rev-vdW-DF2's lattice (a = 2.931 Å), and is 6.3 Å thick, with its lowest 50% of atoms held and Ru and Si outermost. In rev-vdW-DF2 it had the lowest surface energy of 8 endings of 5 low-index faces that aren't polar, each in its smallest cell, at chemical potentials midway between those of the film's equilibria with its two neighbouring solids. In rev-vdW-DF2's tests of this slab with Cl, CO and an adatom, a finer k-mesh than the energies' moved an energy of adsorption by up to 0.03 eV (1.5%), a wider cell (where the site was the same) by 0.02 eV (1.1%), and more held layers by 0.04 eV (2.2%), where the percentages are of those energies' mean size. The film is taken to be this form of the crystal, though it may grow in another, or be amorphous.", "method": "Plane-wave PAW DFT. rev-vdW-DF2 made the structures and vibrations, from starts that learned potentials proposed, and r²SCAN+rVV10, optB88-vdW and RPBE are single points on those structures. optB88-vdW is close kin to rev-vdW-DF2, so their agreement shows little, and RPBE has no dispersion, so it binds large fragments too weakly. A star marks what is adsorbed. Each fragment is alone in its cell on a clean face, where a film that grows is crowded and rough. Energies are electronic, with no zero-point energy unless they say so. The slab is Ru32Si32, with its lowest 32 atoms held, in a cell of 0.97 nm² by 25 Å, with a dipole correction. Its k-mesh is 2×2 shifted for structures and 3×3 for energies, which are extrapolated from a Gaussian smearing of 0.2 eV. Each energy had a search for lower electronic states. rev-vdW-DF2's also tested for a magnet, and the other methods have spin only where it found one. Free molecules and solids were relaxed in rev-vdW-DF2 too, in cells and meshes of their own, and each method has one cutoff for them and the slab. Atoms count as bonded within 1.22 times the sum of their covalent radii plus 0.1 Å, and hollows of different stacking aren't told apart. Wavenumbers are with the slab held still, so by the reduced mass the stretch of a bond to one of its atoms is too low, by up to about half where that atom is much the lighter.", "search": "The learned potential PET-MAD relaxed 112 starts, which were made by docking it at random sites. It then tried 96 changes to the lowest. Another learned potential relaxed 144 more starts. DFT relaxed 5 of the proposed structures.", "known_errors": ["Against 9 binding energies of H, O and small molecules on Ru, Rh and Ir, derived from measurements, the mean absolute error was 0.33 eV (29% of the mean size) in rev-vdW-DF2, 0.49 (43%) in r²SCAN+rVV10, 0.33 (29%) in optB88-vdW and 0.29 (25%) in RPBE. In rev-vdW-DF2, all of them were too strong. RPBE's error is mostly that of NH₃ and two alkanes, which it binds too weakly or not at all. In rev-vdW-DF2, 7 differences between them of over 0.2 eV (0.61 on average) were 25% off, and 100% had the right sign. So rev-vdW-DF2 missed our pass mark (0.2 eV and 25%, with differences under 50% off and 85% right in sign). Trends between faces are barely tested. No measured case had a halogen, a precursor or a large ligand, or was on Mo or a compound.", "A random 75 early fragments were searched again, about three times as hard and from another seed. In rev-vdW-DF2 that found a state over 0.1 eV lower (3% of a mean formation energy) in 6 of them, by at most 0.8 eV. The larger ones among them had had about 50 to 65 starts on PET-MAD, where later ones have 112."], "first_starts_that_became_something_else_on_PET-MAD": {"[CH3][N]1[Si]2[N]([CH3])[C]12[CH3]*": 8, "cyclo[C(CH3)(NCH3)N(CH3)Si]*": 6, "cyclo[C(CH3)N(CH3)SiN(CH3)]*": 1, "Me-amd* + Si*": 1}, "formation_energy_eV": {"reaction": "4 CH4(g) + 2 NH3(g) + SiH4(g) → SiN(C(CH3)(NCH3))(CH3)* + 8.5 H2(g)", "rev-vdW-DF2": 2.95, "r²SCAN+rVV10": 3.58, "optB88-vdW": 2.87, "RPBE": 5.13, "range": "2.26 eV, 62% of their mean size (0.71 eV without RPBE)", "signs": "agree"}, "in_rev-vdW-DF2": {"bonded": "N to 1 Si; Si to 2 Ru and 1 Si", "bonds_to_the_slab_Å": {"N5–Si(s)": [1.94], "Si16–Ru(s)": [2.29, 2.34], "Si16–Si(s)": [2.58]}, "own_bonds_Å": {"C1–N5": 1.47, "N5–C6": 1.33, "C6–C7": 1.5, "C6–N11": 1.36, "N11–C12": 1.47, "N11–Si16": 1.82}, "bader_charge_e": 0.14, "bader_charges_e": {"C1": 0.3, "N5": -1.34, "C6": 1.01, "C7": 0.02, "N11": -1.4, "C12": 0.31, "Si16": 0.99}, "work_function_eV": {"clean": 5.14, "with_it": 3.21}, "d_band_centre_of_the_bonded_atoms_when_clean_eV": -1.33, "largest_move_of_a_slab_atom_Å": 0.69, "poses_and_their_eV_above_it_on_the_structures_mesh": [["N to 1 Si; Si to 2 Ru and 1 Si", 0.0], ["N to 1 Si; Si to 2 Ru and 2 Si", 0.14], ["N to 1 Ru; N to 1 Si; Si to 2 Ru and 1 Si", 0.27], ["N to 1 Ru and 1 Si; C to 1 Si; N to 1 Ru; Si to 2 Ru and 1 Si", 0.32], ["N to 1 Ru; Si to 2 Ru and 2 Si", 0.38]], "structure_Å": "C1 0.00 0.00 3.19; H2 0.72 -0.84 3.12; H3 -0.90 -0.29 2.64; H4 -0.29 0.16 4.24; N5 0.53 1.23 2.59; C6 1.24 2.06 3.33; C7 1.87 1.61 4.62; H8 2.97 1.73 4.54; H9 1.67 0.56 4.83; H10 1.55 2.22 5.48; N11 1.50 3.34 2.93; C12 2.56 4.11 3.60; H13 2.59 5.11 3.15; H14 2.37 4.22 4.68; H15 3.54 3.63 3.44; Si16 0.55 4.28 1.69; Si(s) 0.38 1.24 0.65; Si(s) 2.09 3.35 -0.16; Ru(s) 1.12 5.78 -0.02; Ru(s) -0.62 3.41 -0.08"}, "run_times": ["a search for a fragment's poses with the learned potential PET-MAD (80 atoms): 533 s on 16 vCPUs (AMD EPYC).", "relaxations with a learned potential, and not DFT (80 atoms): 28 s on one shared H100.", "rev-vdW-DF2 relaxation of a slab, 6 runs (64 to 80 atoms): 22 to 466 s each on 16 vCPUs (AMD EPYC, Intel Xeon).", "rev-vdW-DF2 single point on a slab, with a search for lower electronic states, 3 runs (64 to 80 atoms): 13 to 260 s each on 16 vCPUs (AMD EPYC).", "r²SCAN+rVV10 single point on a slab, with a search for lower electronic states, 2 runs (64 to 80 atoms): 79 to 109 s each on 16 vCPUs (AMD EPYC).", "optB88-vdW single point on a slab, with a search for lower electronic states, 2 runs (64 to 80 atoms): 22 to 40 s each on 16 vCPUs (AMD EPYC).", "RPBE single point on a slab, with a search for lower electronic states, 2 runs (64 to 80 atoms): 19 to 28 s each on 16 vCPUs (AMD EPYC).", "rev-vdW-DF2 force constants of an adsorbate by finite differences in the DFT code, 3 runs (80 atoms): 278 to 784 s each on 16 vCPUs (AMD EPYC, Intel Xeon)."]}